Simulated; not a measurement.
{"series": "The hops that limit the travel of guests between the sites in rock-salt ZrN", "what_changes": "the guest", "about": "These values are gathered from the members' own records, and the series may have further members that aren't given here. A pair of members is compared in the methods that have both. The methods disagree on it if two put it in opposite orders, each by more than any stated margin, and it's otherwise too close to tell if one is within that margin. Signs are counted likewise. A percentage is null where the mean size is within the margin. Agreement between methods doesn't show that they're right.", "quantities": [{"quantity": "the migration volume, in Å³", "methods_and_checks": ["Plane-wave PAW DFT, from supercells' stresses, with each method on its own lattice. This kind missed its check against measurements. The main methods missed five measured migration volumes, all small and four of them in metals, by 93% of their mean size on average, and one in its sign. PBEsol came within 15% on average of ten activation volumes of diffusion in Cu, Ag, Au and Al, but those are mostly the vacancy's formation. Five interstitials' anisotropies at rest in bcc metals came within 4% on average, though four were measured only as one range. No compound or saddle's anisotropy was checked. The k-mesh suits the barrier and the migration volume, in which its error mostly cancels, but is coarse for each state's own relaxation volume and dipole. "], "members": [{"member": "an interstitial B", "note": "The atom that moves most is N.", "PBEsol": -0.5, "r²SCAN": -0.4, "RPBE": -0.1}, {"member": "an interstitial C", "PBEsol": 0.5, "r²SCAN": 0.8, "RPBE": 0.9}, {"member": "an interstitial F", "PBEsol": 4.0, "r²SCAN": 4.0, "RPBE": 4.2}, {"member": "an interstitial H", "PBEsol": 1.8, "r²SCAN": 2.1, "RPBE": 2.2}, {"member": "an interstitial He", "PBEsol": 2.5, "r²SCAN": 2.6, "RPBE": 2.8}, {"member": "an interstitial O", "PBEsol": 3.1, "r²SCAN": 3.4, "RPBE": 3.5}], "agreement": {"margin": 0.7, "all methods": {"on_each_member's_sign": {"agree": 4, "disagree": 0, "too_close_to_tell": 2}, "on_each_pair's_order": {"agree": 12, "disagree": 0, "too_close_to_tell": 3}}, "r²SCAN against PBEsol": {"on_each_member's_sign": {"agree": 4, "disagree": 0, "too_close_to_tell": 2}, "on_each_pair's_order": {"agree": 12, "disagree": 0, "too_close_to_tell": 3}, "mean_difference": 0.183, "mean_absolute_difference_as_percent_of_the_mean_size": 8.9, "mean_absolute_difference_in_changes_between_members_as_percent_of_their_mean_size": 7.4}, "RPBE against PBEsol": {"on_each_member's_sign": {"agree": 4, "disagree": 0, "too_close_to_tell": 2}, "on_each_pair's_order": {"agree": 12, "disagree": 0, "too_close_to_tell": 3}, "mean_difference": 0.35, "mean_absolute_difference_as_percent_of_the_mean_size": 16.9, "mean_absolute_difference_in_changes_between_members_as_percent_of_their_mean_size": 4.2}}}]}